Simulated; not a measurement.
{"formula": "Tl2Cu2PuSe4", "space_group": "C2/m", "property": "magnetic ground state among collinear orders", "method": {"name": "r²SCAN+rVV10", "program": "dft", "known_error": "On compounds of Ce, Yb and the actinides in our tests, it told rightly whether a magnet has a net moment or is an antiferromagnet in 29 of 41, and gave moments to 30 of 43 that have no magnetic order."}, "notes": ["The moments are spins alone, and a site's is that within a sphere whose radius is about 0.4 of its atom's shortest bond.", "A label such as Se1 counts that element's sites, in the structure's order.", "The values with spin–orbit coupling rest on a further run, with no atom moved and the spins started along c. All the others leave it out. A small change in an actinide's spin doesn't show that the coupling matters little.", "A partly filled 5f shell has several states in r²SCAN, and a calculation can end in one that is up to 0.1 eV per atom above the lowest, with another gap and another ranking of the magnetic orders.", "The moments on plutonium are the spins alone, without the orbital moment, which opposes the spin and is usually as large or larger. The real moments on plutonium, and their order, may be quite different, or they may vanish. With five 5f electrons plutonium's real moment is about 1 μB at most, and with six it is zero, so a larger spin here doesn't mean a larger real moment.", "r²SCAN puts the filled 5f levels of plutonium too high and the empty ones too low, which can close a gap.", "r²SCAN+rVV10 can give a metal moments that are too large, or that the real one lacks, and can choose the wrong order."], "caution": "Some of these results are doubtful; see the notes after them.", "values": {"magnetic_order": "antiferromagnetic", "kind_of_order_is_decided_in_this_method": false, "net_moment_μB_per_formula_unit": 0.0, "site_moments_μB": {"Cu": [0.09, -0.09], "Pu": [4.38, -4.38], "Se1": [0.07, -0.07], "Se2": [0.08, -0.08]}, "with_spin_orbit": {"sizes_of_spin_moments_μB": {"Pu": 4.11}}, "without_it_on_the_same_k_points": {"sizes_of_spin_moments_μB": {"Pu": 4.37}}, "list_of_orders": [{"order": "spins opposed in all of the Pu–Pu pairs at 4.01 Å and all at 7.92 Å", "energy_meV_per_magnetic_atom": -19.3}, {"order": "spins opposed in all of the Pu–Pu pairs at 4.01 Å and half at 7.92 Å", "energy_meV_per_magnetic_atom": -18.4}, {"order": "spins opposed in all of the Pu–Pu pairs at 4.01 Å and none at 7.92 Å", "energy_meV_per_magnetic_atom": -17.3}, {"order": "the ground state's order (spins opposed in none of the Pu–Pu pairs at 4.01 Å and all at 7.92 Å)", "energy_meV_per_magnetic_atom": -16.9}, {"order": "parallel spins", "energy_meV_per_magnetic_atom": 0}]}, "structure": {"cell": {"a": 14.594, "b": 4.007, "c": 7.919, "beta": 108.89}, "sites": [["Tl", "4i", 0.1371, 0, 0.5618], ["Cu", "4i", 0.3163, 0, 0.0085], ["Pu", "2a", 0, 0, 0], ["Se", "4i", 0.2019, 0, 0.1829], ["Se", "4i", 0.4757, 0, 0.2371]], "relaxed_in": "r²SCAN+rVV10", "starting_structure": "a calculated one from the Alexandria database"}, "ground_state": {"method": "r²SCAN+rVV10", "program": "dft", "energy_above_hull_meV_per_atom": 0}, "notes_on_the_results": {"notes": ["By their coarse meshes of k-points, the list's energies can be several meV off.", "The magnetic order is undecided, since the lowest states are too close to rank with confidence. One of them has a net moment of 4.0 μB per formula unit, and the values are for another. Spins are parallel out to 7.57 Å, and opposed in all of the Pu–Pu pairs at 7.92 Å and in none at 8.01 Å. The spins form alternating (001) layers, 7.5 Å apart.", "This is the lowest state found from nine collinear starts. The list's distances and energies, per Pu, are from rougher runs with fewer k-points, on the structure relaxed from parallel spins. With the two compared states relaxed and with the full k-points, this state lies 3.4 meV per Pu below parallel spins. The order that is lowest in the list has no final run to set against this one, so the pattern of the opposed spins is in doubt. The list leaves out further states, from −10.7 up."]}}